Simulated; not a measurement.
{"formula": "BaCuIn4", "space_group": "Pmma", "property": "optical response and colour of a metal", "method": {"name": "r²SCAN", "program": "dft", "known_error": "In our tests on 21 metals, its reflectance near 633 nm missed the measured one by 4 percentage points in the median, but by 19 to 28 in copper, TiN and AuAl₂, and in an earlier test by 38 in VN."}, "notes": ["The spectrum is that of independent particles, without local fields or spin–orbit coupling. The free electrons' damping isn't calculated, but taken as 0.1 eV. The transitions between bands are smeared by 0.1 eV, and their lifetimes, which would smooth peaks and dips, are left out.", "A reflectance is a flat surface's at normal incidence, and the colour is that of its mirror reflection in daylight. They and ε are means over polarisations. The film is free-standing and has that mean ε, and the sunlight is AM1.5G. The sphere is far smaller than the wavelength, and a value for a range is a mean over photon energy.", "The lowest plasmon is taken as the first energy at which ε₁ rises through zero with an ε₂ under 2, or under 5 if that zero is sharp. The strongest peak of energy loss can lie far higher. Over 8 eV ε₁ often grazes zero, so the plasmon can be many eV wide, and another zero could have counted. Its energy hasn't been tested against measurement."], "values": {"unscreened_plasma_energy_of_free_electrons_eV": 4.31, "least_unscreened_plasma_energy_over_polarisations_eV": 2.92, "polarisation_of_plasmon_and_onset": "along a", "lowest_plasmon_eV": 10.61, "interband_onset_eV": null, "reflectance_percent": {"450 nm": 70, "550 nm": 69, "633 nm": 67, "650 nm": 66}, "permittivity_at_633_nm": {"ε1": -6.5, "ε2": 31}, "interband_ε2": {"0.5 eV": 61, "0.75 eV": 47, "1 eV": 48, "1.25 eV": 44, "1.5 eV": 33, "2 eV": 31, "3 eV": 12, "5 eV": 3.5}, "plasmonic_quality_−ε1/ε2_at_633_nm": 0.21, "colour_CIELAB": {"L*": 87, "a*": -1, "b*": -1, "C*": 2}, "sunlight_absorbed_by_an_opaque_piece_percent": 32, "daylight_through_a_10_nm_film_percent": 14, "width_of_hyperbolic_range_eV": 0.0, "absorption_of_a_small_sphere_in_water_um2_per_um3": {"400 to 700 nm": 11, "700 to 1350 nm": 3.4}, "mean_interband_ε2_from_800_to_2500_nm": 46}, "structure": {"cell": {"a": 8.563, "b": 4.405, "c": 8.472}, "sites": [["Ba", "2e", 0.25, 0, 0.4042], ["Cu", "2e", 0.25, 0, 0.825], ["In", "2a", 0, 0, 0], ["In", "2f", 0.25, 0.5, 0.0646], ["In", "4j", 0.0717, 0.5, 0.722]], "relaxed_in": "r²SCAN", "starting_structure": "a calculated one from the Alexandria database"}, "ground_state": {"method": "r²SCAN", "program": "dft", "energy_above_hull_meV_per_atom": 111, "magnetic_order": "none"}, "notes_on_the_results": {"notes": ["The free electrons' plasma energy is 4.31 eV (5.1 along a, 4.6 along b and 2.9 along c). The plasmon is given for light polarised along a, where the crystal conducts best. With the transitions between bands, the lowest plasmon lies at 10.61 eV, where that polarisation's ε₁ rises through zero and ε₂, with the free electrons' part, is 0.34.", "For light polarised along a, the ε₂ of the transitions between bands is already over 1 at 0.3 eV, the lowest energy that is looked at, so no onset is given. A clear window, in which it stays under 1 just above the plasmon, is looked for only where the plasmon lies under 5 eV.", "At 633 nm, by axis, ε is −21 + 20i along a, −0.15 + 33i along b and 2.1 + 40i along c. Depending on the polarisation, it reflects 77% along a, 61% along b and 63% along c, a contrast of 15 points by the unrounded values.", "The absorption of a small sphere of it in water has no strong, clear peak between 0.5 and 5 eV, but rises to 129 μm² per μm³ by 5 eV. The sphere's plasmon needs ε₁ near −3.5 and a small ε₂.", "From 0.64 eV to 1.99 eV, ε₁ is negative for one polarisation and positive for another. But to count as hyperbolic it has to be larger in size than ε₂ in both, and no such range is 0.05 eV wide. Within that stretch it comes nearest at 1.16 eV, where ε is −27 + 63i along a, −3.6 + 35i along b and 17 + 40i along c.", "The remaining notes are on the crystal's structure and ground state.", "Another structure of this formula, one from Alexandria in space group Cmcm, lies 33 meV per atom below the crystal."]}, "run_times": {"this_property": ["r²SCAN single point with independent-particle optics (12 atoms, 192 k-points, 96-point k-mesh for the optics, 182 bands, k·p interpolation between the k-points): 5.6 min on 4 vCPUs (Intel Xeon)."]}}